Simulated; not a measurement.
{"formula": "CeGdCu2O2Se2", "space_group": "P4mm", "property": "band gap", "method": {"name": "HSE06, without phonons or spin–orbit coupling", "program": "dft", "known_error": "We have no test on such magnets, and in our tests on 44 magnetic insulators of 3d metals HSE06 missed the measured gap by 0.7 eV on average."}, "notes": ["The least direct gap is taken within one spin.", "HSE06 with spin–orbit coupling isn't set up here for magnets.", "Spin–orbit coupling, which is left out, splits a partly filled f shell, and may change this gap markedly.", "The remaining notes are on the crystal's structure and ground state.", "r²SCAN leaves the 4f electron of trivalent Ce at the Fermi level, which can make an insulator a metal. A partly filled 4f shell has several states in r²SCAN, and a calculation can end in one that is up to 0.1 eV per atom above the lowest. r²SCAN binds monovalent Cu in oxides too weakly against divalent Cu and the metal, by about 0.1 eV for each Cu atom in our test against measurement. So it makes Cu₂O unstable against CuO and Cu, though the real one is stable.", "r²SCAN can choose the wrong magnetic order, or give one to a crystal that really has none."], "caution": "The crystal's structure or ground state is in some doubt; see the notes after the results.", "values": {"band_gap_eV": 2.36, "gap_type": "between opposite spins", "valence_top_at": "Γ", "conduction_bottom_at": "Γ", "least_direct_gap_eV": 2.39, "least_direct_gap_at": "Γ", "band_gap_with_spin_orbit_eV": null}, "structure": {"cell": {"a": 3.962, "c": 8.763}, "sites": [["Ce", "1a", 0, 0, 0], ["Gd", "1b", 0.5, 0.5, 0.2715], ["Cu", "2c", 0.5, 0, 0.6347], ["O", "2c", 0.5, 0, 0.1427], ["Se", "1a", 0, 0, 0.4609], ["Se", "1b", 0.5, 0.5, 0.8093]], "relaxed_in": "r²SCAN", "starting_structure": "a calculated one from the Open Quantum Materials Database"}, "ground_state": {"method": "r²SCAN", "program": "dft", "energy_above_hull_meV_per_atom": 27, "band_gap_eV": 0.38, "magnetic_order": "ferrimagnetic", "kind_of_order_is_decided_in_this_method": false}, "notes_on_the_results": {"notes": ["The valence top is in the minority spin, and the conduction bottom in the other.", "The remaining notes are on the crystal's structure and ground state.", "The magnetic order is undecided, since the lowest states are too close to rank with confidence.", "A distortion to a lower symmetry shifts atoms by up to 0.02 Å, which is averaged out in the structure that is given."]}, "run_times": {"this_property": ["HSE06 single point with band energies, with its SCF unconverged, 2 runs (8 atoms, 60 k-points, bands at 8 k-points, spin-polarised): 40 s to 1.7 min each on 16 vCPUs.", "PBEsol+U single point, 3 runs (8 atoms, 18 k-points, spin-polarised): 25 s to 2.1 min each on 4 vCPUs (Intel Xeon), summing to 3.5 min.", "PBEsol+U search for the lowest filling of the orbitals (8 atoms, 18 k-points, spin-polarised, light settings): 1.8 min on 4 vCPUs (Intel Xeon).", "HSE06 single point with band energies (8 atoms, 60 k-points, bands at 8 k-points, spin-polarised): 4.7 min on 16 vCPUs (Intel Xeon).", "Together these used 2.2 vCPU-hours."]}}